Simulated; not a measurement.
{"formula": "BaNi2(PO4)2", "space_group": "R-3", "property": "surface energy and band edges", "of": {"face": "(0 0 0 1)", "termination": "half a plane of Ba, with O at 0.67 Å beneath it as cut"}, "method": {"name": "r²SCAN+U (U = 2.4 eV on Ni) on a slab, with HSE06 for the band edges that are marked so", "program": "dft", "known_error": "Magnets with a gap are untested, and on ten faces of other crystals ionisation energies were on average 0.8 eV too low in r²SCAN and 0.4 eV off in HSE06, and up to 1.7 and 1.1 too low. No slab in those tests had a U."}, "notes": ["The slab was started in the crystal's magnetic order, and no other was tried at the face.", "The band edges are the crystal's own, and leave out the face's states in the gap.", "The moments are sizes, for each element's outermost atoms, however deep those lie. Each is within a sphere whose radius is about 0.4 of its atom's shortest bond, so a change in that bond at the face changes the value by that alone.", "The cut leaves half of one plane on each side, and a face that ends in a whole plane can have very different values.", "The cut breaks 30.0 Ba–O (2.86 to 3.15 Å) bonds per nm², for the two new faces together.", "With a U, the d or f electrons at a face may have several states, and no other was sought.", "The slab is bare and stoichiometric. A learned potential (PET-OMat) chose its cut and starting positions, from which r²SCAN+U relaxed it, with its middle held. A reconstruction may have been missed.", "The remaining notes are on the crystal's structure and ground state.", "In our tests on oxides of divalent Mn or Ni, the gap in r²SCAN with a U was mostly too narrow, by up to 1.8 eV.", "r²SCAN+U can choose the wrong magnetic order, or give one to a crystal that really has none."], "caution": "Some of these results are doubtful; see the notes after them.", "structure": {"cell": {"a": 4.809, "c": 23.379}, "sites": [["Ba", "3a", 0, 0, 0], ["Ni", "6c", 0, 0, 0.1688], ["P", "6c", 0, 0, 0.4268], ["O", "6c", 0, 0, 0.362], ["O", "18f", 0.0088, 0.3111, 0.5517]], "relaxed_in": "r²SCAN+U (U = 2.4 eV on Ni)", "starting_structure": "a measured one from the Crystallography Open Database", "slab": {"atoms": 78, "thickness_A": 23.4, "surface_cell": {"a": 4.81, "b": 8.33, "gamma": 90.0}}}, "values": {"surface_energy_J_per_m2": 0.74, "ionisation_energy_eV": 5.04, "electron_affinity_eV": 0.7, "ionisation_energy_hse06_eV": 5.76, "electron_affinity_hse06_eV": 0.15, "gap_at_face_eV": 4.22, "empty_surface_states_below_conduction_bottom_eV": 0.11, "tensile_surface_stress_averaged_over_directions_N_per_m": -0.3, "outer_atoms_move_out_from_slab_middle_A": {"Ba": -0.48}, "moment_within_spheres_of_topmost_atoms_μB": {"Ni": 1.71}, "their_moment_within_spheres_in_the_crystal_μB": {"Ni": 1.72}}, "ground_state": {"method": "r²SCAN+U", "program": "dft", "energy_above_hull_meV_per_atom": 0, "magnetic_order": "antiferromagnetic"}, "notes_on_the_results": {"notes": ["The lowest of the face's empty states lies only 0.81 eV under the vacuum level, and so may reach well outside the face."]}, "run_times": {"this_property": ["The learned potential PET-OMat, first guess at the structure, which DFT may not use (13 atoms): 10 s on 4 vCPUs (AMD EPYC).", "The learned potential PET-OMat, screening and relaxations of candidate slabs, 4 runs: from 68 s (at most 96 atoms, 1 face) to 8.0 min (at most 96 atoms, 12 faces) on 16 vCPUs (AMD EPYC), summing to 14 min.", "r²SCAN+U relaxation in a fixed cell, 6 runs (8 k-points, spin-polarised, cell with vacuum): from 48 s (39 atoms, 5 steps) to 3.0 min (78 atoms, 7 steps) on 16 vCPUs (AMD EPYC), summing to 9.6 min.", "r²SCAN+U single point, 10 runs (spin-polarised): from 28 s (39 atoms, 6 k-points, cell with vacuum) to 2.5 min (52 atoms, 10 k-points, cell with vacuum) on 16 vCPUs, summing to 12 min.", "r²SCAN+U single point, 2 runs (13 atoms, spin-polarised): 36 s (80 k-points) and 53 s (105 k-points) on 4 vCPUs (AMD EPYC).", "r²SCAN+U single point with band energies, 3 runs (spin-polarised, cell with vacuum): from 3.4 min (65 atoms, 15 k-points, bands at 29 k-points) to 5.0 min (78 atoms, 15 k-points, bands at 29 k-points) on 16 vCPUs (AMD EPYC), summing to 13 min.", "r²SCAN+U single point with band energies, 2 runs (13 atoms, bands at 1 k-point, spin-polarised): 10 s (32 k-points) and 12 s (49 k-points) on 4 vCPUs (AMD EPYC).", "HSE06 single point with band energies (13 atoms, 32 k-points, bands at 2 k-points, spin-polarised): 37 s on 16 vCPUs (AMD EPYC).", "HSE06 single point, 3 runs (6 k-points, spin-polarised, cell with vacuum): from 20 min (39 atoms) to 60 min (52 atoms) on 16 vCPUs (AMD EPYC), summing to 2.2 h.", "Together these used 48 vCPU-hours.", "These runs were for 3 cuts of its faces together."]}}